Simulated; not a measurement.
{"formula": "AgGaSe2", "space_group": "I-42d", "property": "the gap in a hybrid made for molecules, with unscreened exchange at long range", "method": {"name": "a long-range corrected hybrid, starting from the crystal as relaxed in r²SCAN", "program": "dft", "settings": {"hybrid": "LC-wPBE"}, "run_in": "LC-ωPBE", "as_run": ["The DFT code calculated the crystal as relaxed in r²SCAN, with no atom moved, in LC-ωPBE, which has no exact exchange at short range and 100% at long range, on PBE."], "in_general": "CAM-B3LYP (Yanai et al., 2004) and LC-ωPBE (Vydrov and Scuseria, 2006) lack a crystal's screening. Spin–orbit coupling and zero-point motion are left out. Allowing for those, in our tests CAM-B3LYP's gaps were 1 to 3 eV too wide in semiconductors and main-group oxides, and LC-ωPBE's 4 to 5, reaching 5 and 7 with partly filled d shells. CAM-B3LYP was within about 1 eV in alkali halides and alkaline-earth fluorides. The DFT code gives the levels and the moments. Our own scripts find the band edges, taking levels between the k-mesh's points from a like hybrid of shorter range."}, "notes": ["The DFT code calculated the crystal as relaxed in r²SCAN, with no atom moved, in LC-ωPBE, which has no exact exchange at short range and 100% at long range, on PBE."], "values": {"band_gap_by_LC-ωPBE_in_eV": 5.91}, "structure": {"cell": {"a": 6.016, "c": 10.995}, "sites": [["Ag", "4a", 0, 0, 0], ["Ga", "4b", 0, 0, 0.5], ["Se", "8d", 0.2823, 0.25, 0.125]], "relaxed_in": "r²SCAN", "starting_structure": "a measured one from the Crystallography Open Database"}, "notes_on_the_results": {"notes": ["Band gap (LC-ωPBE): 5.91 eV, direct, at Γ. r²SCAN's own gap is 0.84 eV, and direct."]}, "run_times": {"this_calculation": ["LC-ωPBE single point (8 atoms, 75 k-points): 50 s on 16 vCPUs (AMD EPYC).", "The DFT code, double-range-separated hybrid single point with band energies (8 atoms, 75 k-points, bands at 3 k-points): 40 s on 16 vCPUs (AMD EPYC).", "Together these used 24 vCPU-minutes."]}}